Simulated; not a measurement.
{"series": "Scattering at Mo3Si(100), ending in Mo and Si, with one point defect in a cell", "what_changes": "the defect", "about": "These values are gathered from the members' own records, and the series may have further members that aren't given here. A pair of members is compared in the methods that have both. The methods disagree on it if two put it in opposite orders, each by more than any stated margin, and it's otherwise too close to tell if one is within that margin. Signs are counted likewise. A percentage is null where the mean size is within the margin. Agreement between methods doesn't show that they're right.", "quantities": [{"quantity": "drift_lost", "methods_and_checks": ["Plane-wave PAW DFT in the DFT code gave the probabilities with which the face reflects each Bloch state at the Fermi level of a half-infinite crystal into each other one. Boltzmann's equation then gave what that costs a current along the face, with the crystal's own band velocities and one mean free path for all states. Nothing is fitted. Structures were relaxed in r²SCAN (with rVV10 under a sheet), in cells about 1 nm wide, but for steps and ordered layers. A learned potential first relaxed any defects and roughness, and annealed or melted any cover that was laid at random, which may have ordered. All methods share those structures. Faces and their endings were chosen by their geometry, and not by their energies. drift_lost is 0 for a face that keeps every electron's velocity along it, and 1 for a diffuse one, and it passes 1 where electrons are turned back. One minus it is the specularity that gives a thick film the same resistivity under Fuchs' boundary condition on this crystal's own Fermi surface. That isn't the one that the free-electron formula would fit, nor the share that keeps its wavevector. The added resistivity times the thickness is for one such face on a film that is much thicker than the mean free path, and doesn't depend on that path. Both are means over the current's directions in the face, unless one is named. A point defect's cross-section is the rise in drift_lost over the flat bare face's, times the area for each defect. The atoms are frozen. Left out are roughness on scales beyond the cell, any conduction by surface states or by a covering layer itself, collisions while an electron lingers at the face, and a thin film's own quantised bands. This method missed its lab check. The main method differed from 14 measured rises in resistivity of thin single-crystal films, of 6 elemental metals, by a factor of 1.8 on average (all too low), with a guessed roughness or cover and the other face diffuse. In the one magnet it was over fourfold too low. It differed from 12 measured effects of covering or roughening a face by a factor of 2.0 on average, and on differences between one metal's covers did hardly better than predicting none. Nearly all of those measurements are from one laboratory. No compound has a firm check. Earlier calculations of scattering at faces missed too. For adsorbates in eight small cells, a cutoff of 570 eV, a thicker slab and a denser self-consistent mesh each moved drift_lost by at most 1.5%, four times the summed k-points by at most 3% (but one bare face's by 7%), and a deeper and finer relaxation by at most 6%. Cells 1.5 times as wide moved it by at most 3% for four rough faces and by +13% for an oxidised one, and raised four lone adsorbates' cross-sections by 0 to 23%. A smearing of 0.2 eV can itself change a face's reflections. Quantum wave packets, in tight-binding models fitted to DFT, were run on wide unrelaxed films 4 to 10 nm thick, with a lifetime of 15 fs. Their rise over the bulk's resistivity was the following multiple of this model's for the same finite film: 1.07 to 1.4 for rough Cu(111) and Cu(100), 1.4 to 1.6 for rough Rh(111), 1.6 to 2.4 for rough Mo(100), 0.8 to 0.9 for flat Cu(111), 1.2 to 1.3 for flat Rh(111), and 1.6 to 1.9 for flat Mo(100). On flat Cu(100) they gave a rise of 2 to 4%, where this model gives under 0.5%."], "members": [{"member": "flat and bare", "r²SCAN": 0.107, "PBEsol": 0.119, "LAK": 0.1}, {"member": "one adsorbed C in the cell", "note": "It has one in each 95 Å².", "r²SCAN": 0.575, "PBEsol": 0.566, "LAK": 0.587}, {"member": "one adsorbed Cl in the cell", "note": "It has one in each 95 Å².", "r²SCAN": 0.33, "PBEsol": 0.345, "LAK": 0.325}, {"member": "one adsorbed F in the cell", "note": "It has one in each 95 Å².", "r²SCAN": 0.325, "PBEsol": 0.342, "LAK": 0.319}, {"member": "one adsorbed H in the cell", "note": "It has one in each 95 Å².", "r²SCAN": 0.302, "PBEsol": 0.312, "LAK": 0.292}, {"member": "one adsorbed O in the cell", "note": "It has one in each 95 Å².", "r²SCAN": 0.35, "PBEsol": 0.369, "LAK": 0.336}], "agreement": {"margin": 0.02, "all methods": {"on_each_member's_sign": {"agree": 6, "disagree": 0}, "on_each_pair's_order": {"agree": 12, "disagree": 0, "too_close_to_tell": 3}}, "PBEsol against r²SCAN": {"on_each_member's_sign": {"agree": 6, "disagree": 0}, "on_each_pair's_order": {"agree": 13, "disagree": 0, "too_close_to_tell": 2}, "mean_difference": 0.0107, "mean_absolute_difference_as_percent_of_the_mean_size": 4.1, "mean_absolute_difference_in_changes_between_members_as_percent_of_their_mean_size": 6.6}, "LAK against r²SCAN": {"on_each_member's_sign": {"agree": 6, "disagree": 0}, "on_each_pair's_order": {"agree": 12, "disagree": 0, "too_close_to_tell": 3}, "mean_difference": -0.005, "mean_absolute_difference_as_percent_of_the_mean_size": 2.7, "mean_absolute_difference_in_changes_between_members_as_percent_of_their_mean_size": 5.9}}}]}